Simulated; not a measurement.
{"formula": "CoRu2Al3", "space_group": "P4/mmm", "property": "magnetocrystalline anisotropy and orbital moments", "method": {"name": "r²SCAN with spin–orbit coupling, in the projected form, by second variation, summed by tetrahedra", "program": "dft", "known_error": "On 20 ferromagnetic metals in our tests, given their measured structures and orders, it had the measured easy direction for 16 and the anisotropy constant within a factor of two for 10, but another order can reverse its sign. r²SCAN has no unique form for spins that can tilt. On 60 random magnets with small cells, in the DFT code but with smearing, older PAW data and coarser k-meshes, the spin–orbit part in its multicollinear form, which we trust less, differed from the projected form's by a median of 21%, and had the other sign for 6. In the projected form, second variation came within 10% of self-consistent runs for 56 of the 58 of those that had both."}, "notes": ["In the calculated order, spins are opposed in half of the Co–Co pairs at 2.95 Å and in all at 4.17 Å. The real crystal's pattern can be another.", "The anisotropy is for 0 K, and includes the dipolar energy. We haven't tested the orbital moments against measurements.", "The remaining notes are on the crystal's structure and ground state.", "r²SCAN puts the magnetic metals Cr, Fe and Co too low in energy beside many of their compounds, so one that has been made can seem unstable, most of all where that element is among its competing phases.", "r²SCAN can give a metal moments that are too large, or that the real one lacks, and can choose the wrong order."], "caution": "The crystal's structure or ground state is in some doubt; see the notes after the results.", "structure": {"cell": {"a": 2.945, "c": 8.796}, "sites": [["Co", "1a", 0, 0, 0], ["Ru", "2g", 0, 0, 0.327], ["Al", "1d", 0.5, 0.5, 0.5], ["Al", "2h", 0.5, 0.5, 0.1594]], "relaxed_in": "r²SCAN", "starting_structure": "a calculated one from the Alexandria database"}, "values": {"anisotropy_constant_MJ_per_m3": 0.1, "anisotropy_energy_meV_per_magnetic_atom": 0.05, "easy_axis": "a", "hard_axis": "b", "direction_is_clear_of_the_k_point_error": true, "orbital_moments_μB": {"spins along a": {"Co": 0.033, "Ru": 0.004}, "spins along c": {"Co": 0.037, "Ru": 0.001}}}, "ground_state": {"method": "r²SCAN", "program": "dft", "energy_above_hull_meV_per_atom": 22, "magnetic_order": "antiferromagnetic"}, "notes_on_the_results": {"notes": ["Spin–orbit coupling is added to the collinear state by second variation. In r²SCAN the spin moments within atomic spheres are Co ±0.77 μB.", "The easiest direction is a. Spins along c cost 0.050 meV per magnetic atom more, and along b, the hardest, 0.068. The barrier between the first two is K = 0.104 MJ/m³, to within about 0.012 from the k-points and how they are summed. The order has less symmetry than the crystal, and this is for the domain whose spins are reversed by the shortest step along b and kept by that along a.", "In meV per magnetic atom, the energy along c less that along a is made of +0.043 from spin–orbit coupling in second variation with smearing, +0.005 from removing the smearing and +0.002 from the dipolar fields between the atoms (without a sample's shape). Half the change in each element's spin–orbit energy is Co +0.038, Ru +0.003, Al +0.000. That splits what two elements cause together equally between them, and would add up to the first part if second order were exact.", "Orbital moments are means over a site's atoms, projected on orthogonalised (Löwdin) atomic orbitals, in second variation, and positive where parallel to the atom's spin.", "The dipolar part is summed over the spin density of the run without spin–orbit coupling. It leaves out each atom's field on itself, taking an atom to be all the points that lie nearest to it. With touching spheres as the atoms, it would be +0.001 meV per magnetic atom, in place of +0.002.", "In its projected form, r²SCAN sees the spin density only along the direction that is being tested, so a tilt of the spins away from that direction has no exchange field.", "The finest k-mesh has 2,808 points. The directions' energies are summed on it by tetrahedra, which have no smearing but converge more slowly with the k-mesh. The density, the spin and orbital moments and the elements' shares have a Gaussian smearing of 0.1 eV. The PAW data and the cutoff, of 561 eV, are the defaults of the DFT code.", "The remaining notes are on the crystal's structure and ground state.", "Another structure of this formula, one built by analogy with a form of NiRu₂Al₃, in space group Cmmm, lies 8 meV per atom below the crystal.", "In its magnetic order, a distortion strains the crystal by up to 0.4%, which is averaged out in the structure that is given."]}, "run_times": {"this_property": ["r²SCAN single point (12 atoms, 351 k-points, spin-polarised): 20 s on 4 vCPUs (Intel Xeon).", "NumPy and SciPy, dipolar sum over the spin density: 4 s on 4 vCPUs (Intel Xeon).", "r²SCAN single point with force-theorem magnetic anisotropy, continued from the converged state (12 atoms, 351 k-points, 2,808-point k-mesh for the non-self-consistent bands, spin-polarised): 5.7 min on 4 vCPUs (Intel Xeon).", "Together these used 24 vCPU-minutes."]}}